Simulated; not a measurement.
{"formula": "TlAcI", "space_group": "P-3m1", "property": "effective masses", "method": {"name": "r²SCAN+rVV10 without spin–orbit coupling or phonons, as the bare bands' conductivity masses, averaged over each edge's carriers at 300 K", "program": "The DFT code and BoltzTraP2 26.3.1", "known_error": "In our tests against HSE06 with spin–orbit coupling, r²SCAN's mean masses were 8% off for the electrons of 12 semiconductors and 13% off for the holes of nine, which were mostly too light."}, "notes": ["A carrier's mass is the harmonic mean over directions.", "The distance to the next band is the least at one k-point, among the states within 0.1 eV of the edge.", "A density-of-states mass gives the effective density of states at 300 K, and can lie under the conductivity mass where a band isn't parabolic.", "Spin–orbit coupling on its heavy atoms can change the masses markedly.", "The remaining notes are on the crystal's structure and ground state.", "With spin–orbit coupling a gap in r²SCAN+rVV10 is usually too narrow, so it needn't be nearer the real one than the gap without."], "caution": "Some of these results are doubtful; see the notes after them.", "structure": {"cell": {"a": 4.813, "c": 11.821}, "sites": [["Tl", "2d", "1/3", "2/3", 0.0456], ["Ac", "2c", 0, 0, 0.193], ["I", "2d", "1/3", "2/3", 0.6364]], "relaxed_in": "r²SCAN+rVV10", "starting_structure": "a calculated one from the Open Quantum Materials Database"}, "values": {"electron_mass_mₑ": 0.6, "electron_masses_by_direction_mₑ": {"in the ab plane": 0.47, "along c": 1.4}, "electron_density_of_states_mass_mₑ": 1.8, "effective_density_of_conduction_states_at_300_K_per_cm3": 5.9e+19, "conduction_bottom_at": "M", "distance_to_the_next_conduction_band_eV": 0.69, "hole_mass_mₑ": 0.62, "hole_masses_by_direction_mₑ": {"in the ab plane": 0.55, "along c": 0.81}, "hole_density_of_states_mass_mₑ": 0.54, "effective_density_of_valence_states_at_300_K_per_cm3": 1e+19, "valence_top_at": "A", "distance_to_the_next_valence_band_eV": 0.33}, "ground_state": {"method": "r²SCAN+rVV10", "program": "dft", "energy_above_hull_meV_per_atom": 0, "magnetic_order": "none"}, "notes_on_the_results": {"notes": ["With spin–orbit coupling the conduction bottom is at A, so the electrons' masses may differ from these.", "The remaining notes are on the crystal's structure and ground state.", "The crystal's relaxation began in space group C2/m with 6 atoms in the primitive cell, and ended within 0.03 Å of the higher symmetry of space group P-3m1.", "In r²SCAN+rVV10, a gap as narrow as this crystal's is often half the real one, or less."]}, "run_times": {"this_property": ["r²SCAN+rVV10 single point with band energies, 5 runs (6 atoms, 128 k-points): from 21 s (bands at 262 k-points) to 34 s (bands at 320 k-points) on 16 vCPUs (Intel Xeon), summing to 2.2 min.", "r²SCAN+rVV10 single point with band energies (6 atoms, 128 k-points, bands at 52 k-points): 57 s on 4 vCPUs (Intel Xeon).", "BoltzTraP2, band interpolation and Boltzmann transport (6 atoms, 4 bands, 618 irreducible k-points): 22 s on 4 vCPUs (AMD EPYC).", "Together these used 41 vCPU-minutes."]}}